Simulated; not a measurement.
{"formula": "Zr3SnC2", "space_group": "P6_3/mmc", "property": "Bader charges", "method": {"name": "r²SCAN, with Bader's analysis of the density", "program": "our DFT code", "known_error": "In our tests on over 100 crystals, our DFT code's and VASP's mean charges of an element differed by 0.01 e in the median, and by about 0.3 e at most, in perchlorates, where our DFT code's match a calculation with all the electrons."}, "notes": ["Sites are numbered by element in the order of the structure's list, and are given only where an element's atoms differ by 0.05 e or more.", "A Bader charge is not an oxidation state: in a salt it's usually smaller, and in an alloy it also counts how the atoms share the space.", "Our own script averages the atoms' charges, and gives any maximum of the density on a bond between two like atoms of a non-metal or metalloid to those atoms.", "Electrons between the atoms, as in an electride, count as an atom's unless the density has a maximum there.", "The values leave out spin–orbit coupling."], "values": {"mean_charges_e": {"Zr": 1.75, "Sn": -0.99, "C": -2.13}, "charges_of_unlike_sites_e": {"Zr1": 1.91, "Zr2": 1.67}, "mean_basin_volumes_Å3": {"Zr": 13.2, "Sn": 29.0, "C": 14.9}}, "structure": {"cell": {"a": 3.372, "c": 20.011}, "sites": [["Zr", "2a", 0, 0, 0], ["Zr", "4f", "1/3", "2/3", 0.1284], ["Sn", "2b", 0, 0, 0.25], ["C", "4f", "1/3", "2/3", 0.57]], "relaxed_in": "r²SCAN", "starting_structure": "a calculated one from the Open Quantum Materials Database"}, "ground_state": {"method": "r²SCAN", "program": "our DFT code", "energy_above_hull_meV_per_atom": 0, "magnetic_order": "none"}, "run_times": {"this_property": ["Our DFT code, r²SCAN single point with Bader charges (12 atoms, 675 k-points): 27 s on 4 vCPUs (AMD EPYC)."]}}